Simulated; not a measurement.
{"formula": "SrAl2S4", "space_group": "I422", "property": "effective masses", "method": {"name": "r²SCAN without spin–orbit coupling or phonons, as the bare bands' conductivity masses, averaged over each edge's carriers at 300 K", "program": "The DFT code and BoltzTraP2 26.3.1", "known_error": "In our tests against HSE06 with spin–orbit coupling, r²SCAN's mean masses were 8% off for the electrons of 12 semiconductors and 13% off for the holes of nine, which were mostly too light."}, "notes": ["A carrier's mass is the harmonic mean over directions.", "The distance to the next band is the least at one k-point, among the states within 0.1 eV of the edge.", "Coordinates of k are in the reciprocal axes of the conventional cell.", "The remaining notes are on the crystal's structure and ground state.", "The gap in r²SCAN is typically 20 to 30% too narrow, by our tests."], "caution": "The crystal's structure or ground state is in some doubt; see the notes after the results.", "structure": {"cell": {"a": 7.494, "c": 5.894}, "sites": [["Sr", "2a", 0, 0, 0], ["Al", "4c", 0, 0.5, 0], ["S", "8j", 0.1615, 0.6615, 0.25]], "relaxed_in": "r²SCAN", "starting_structure": "a calculated one from the Alexandria database"}, "values": {"electron_mass_mₑ": 0.66, "electron_density_of_states_mass_mₑ": 1.6, "effective_density_of_conduction_states_at_300_K_per_cm3": 4.9e+19, "conduction_bottom_at": "near k = (0.36, 0.36, 0)", "distance_to_the_next_conduction_band_eV": 0.24, "hole_mass_mₑ": 1.4, "hole_masses_by_direction_mₑ": {"in the ab plane": 1.2, "along c": 2.1}, "hole_density_of_states_mass_mₑ": 1.7, "effective_density_of_valence_states_at_300_K_per_cm3": 5.5e+19, "valence_top_at": "zone-boundary point k = (1, 0, 0)", "distance_to_the_next_valence_band_eV": 0.2}, "ground_state": {"method": "r²SCAN", "program": "dft", "energy_above_hull_meV_per_atom": 27, "magnetic_order": "none"}, "notes_on_the_results": {"notes": ["The remaining notes are on the crystal's structure and ground state.", "The crystal lies 27 meV per atom above another structure of this formula, one from the Materials Project in space group Fddd."]}, "run_times": {"this_property": ["r²SCAN single point with band energies, 2 runs (7 atoms, 4×4×4 k-mesh): 3 s (bands at 1 k-point) and 6 s (bands at 40 k-points) on 4 vCPUs (AMD EPYC).", "r²SCAN single point with band energies, 4 runs (7 atoms, 4×4×4 k-mesh): from 5 s (bands at 320 k-points) to 11 s (bands at 246 k-points) on 16 vCPUs, summing to 32 s.", "BoltzTraP2, band interpolation and Boltzmann transport (7 atoms, 5 bands, 474 irreducible k-points): 5 s on 4 vCPUs (AMD EPYC).", "Together these used 9.5 vCPU-minutes."]}}